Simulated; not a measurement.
{"property": "hyperfine couplings of a paramagnetic defect, as ESR and ENDOR would see them", "host": "α-quartz SiO₂", "formula": "SiO2", "defect": "Ge on a site of Si next to an interstitial O", "symbol": "Ge_Si–O_i", "charge": 2, "spin_S": "1", "method": "Every coupling is calculated by DFT, and not measured, in the plane-wave PAW program VASP 6.6.1 (a patched build), with the tensors as in Szász, Hornos, Marsman and Gali (Phys. Rev. B 88, 075202). Each is under its method's name: the screened hybrid HSE06; DD-PBE0, an unscreened hybrid with a share of 1/ε∞ = 0.417 of exact exchange (with ε∞ from r²SCAN in our DFT code); the meta-GGA r²SCAN; or the GGA PBEsol. With less exact exchange a trapped carrier tends to spread further. The cell has 144 sites, on r²SCAN's lattice from our DFT code, with the Γ point alone, a cutoff of 400 eV and the PAW files Ge_d_GW, O and Si_GW. The starting structure and the spin came from an earlier search over sites, shapes and spins, in r²SCAN and HSE06 in our DFT code. HSE06 relaxed it at that spin, aiming at forces under 0.05 eV/Å. Each method was then made self-consistent at that one structure and spin, from HSE06's orbitals. The contact term includes VASP's perturbative term for the core's polarisation at O, which VASP finds with a GGA's potential in every method. It leaves out the frozen core's polarisation at Ge and Si. The calculation is scalar-relativistic, with no spin–orbit coupling, and so has no g shift and no orbital term. It has no vibrations either. Nuclear spins, moments and abundances are from EasySpin's table, after Stone (IAEA INDC(NDS)-0658 and 0650).", "lab_check": "For nuclei other than transition-metal guests' own, the method passed its check against 73 measured couplings of 45 centres: HSE06's median error in a coupling's size was 7%, with 65 within 30%. DD-PBE0's was 7%, r²SCAN's 10% and PBEsol's 19%. HSE06's median error in 16 measured quadrupole couplings' sizes was 8%, and 58 of 71 centres had the point group of their source's model. Signs weren't checked, and many of the measured values were read from abstracts or from others' tables. Another 8 measured centres have no finished calculation.", "known_error": "In tests in HSE06 on a few centres, the largest coupling of the atom with the most spin changed by up to 7% in a cell twice as large (5 centres, in SiC, AlN, Si₃N₄ and HfO₂), by up to 3% with a higher cutoff and finer grids (9 centres), and by under 1% when relaxed further (10). In the first two of those tests, weaker couplings changed by up to 11% and 6%. All of those were at the Γ point. For five more centres in smaller cells of InGaZnO₄, In₂O₃ and ZnO, three of them at a mean-value point, the higher cutoff and finer grids changed none by over 4%. In narrower gaps the spin reaches further, and the errors are larger: for Se⁺ in Si, in PBEsol, 512 sites on a mesh changed the nearest Si's coupling by about 20%, and a weaker one by over a factor of two. Each PAW file was tested on a few small radicals or free ions, against all-electron X2C in PySCF in the same functional, with the coupling's operator by our own code. Each isotope below has VASP's error in a for the worst test with s-like spin, and for the worst with pure p or d spin, whose a comes from polarisation alone, where there was such a test. Those errors are percentages of the all-electron HSE06 value, and a positive one lies on the side away from zero. With p or d spin, much of r²SCAN's and PBEsol's difference from HSE06 in a is this error in the core's treatment, so b and the atoms' spins compare the functionals more fairly. The field gradients weren't tested in that way. Quadrupole couplings of B, Zn, Ga, Ge and In may be somewhat off. Searching 61 defects again, with three times the random moves, found a lower state at 7 of their 183 stable charges (4%).", "definitions": "Couplings are for H = S·A·I, with the state's whole spin S, and include the sign of the isotope's magnetic moment. The isotropic part a is the contact term. The axial part b is half of the dipolar principal value of largest size, so an axial tensor has a + 2b along its axis and a − b across it. At g = 2, 28.0 MHz splits a line by 1 mT. Vzz is the electric field gradient's principal value of largest size, and η is |Vxx − Vyy|/|Vzz|. In the methods other than HSE06, b and Vzz are from the principal values whose axes lie nearest to HSE06's. An atom's spin is the net spin, in electrons, of all the space that is nearer to it than to any other atom, so a vacancy's is shared among its neighbours. The parts by angular momentum are those within its PAW sphere, which misses much of a diffuse orbital and can take in some of a neighbour's. Places are in Å from the defect's middle. They and the axes are in the Cartesian frame of the primitive cell below. A small v is a vacancy.", "structure_in_HSE06": {"in_words": "One O lies between the sites, with 1 O at 1.22 Å. One Ge lies between the sites, with 4 O at 1.69 to 1.91 Å. A 4-fold site of Si is empty, 2.01 Å from the O and 1.42 Å from the Ge. Those two atoms are 3.30 Å apart. A host's atom between the sites, with an empty site beside it, has sometimes just swung aside, with its bonds whole.", "atoms_as_element_x_y_z_spin": ["O 1.51 -0.14 0.89 1.18", "Ge -1.22 0.36 -0.90 0.00", "O 0.69 -0.94 1.29 0.72", "O -1.56 1.01 0.63 0.00", "O -1.58 -1.30 -0.86 0.00", "O 0.42 0.54 -1.38 0.02", "O -2.14 1.43 -2.19 0.00"]}, "spin_on_all_atoms_by_element": {"HSE06": {"Ge": 0.0, "O": 1.98, "Si": 0.02}, "DD-PBE0": {"Ge": 0.0, "O": 1.98, "Si": 0.02}, "r²SCAN": {"Ge": 0.0, "O": 1.98, "Si": 0.02}, "PBEsol": {"Ge": 0.0, "O": 1.98, "Si": 0.03}}, "isotopes": {"¹⁷O": {"I": "5/2", "γ/2π_MHz/T": -5.774, "Q_barn": -0.0256, "natural_abundance_percent": 0.038, "tests_on_radicals": {"with s-like spin": {"all_electron_a_in_HSE06_MHz": -275, "VASP's_error_percent": {"HSE06": 3, "r²SCAN": 15, "PBEsol": 6}}, "with pure p spin": {"all_electron_a_in_HSE06_MHz": -58.8, "VASP's_error_percent": {"HSE06": 5, "r²SCAN": 69, "PBEsol": 19}}, "VASP's_error_in_b_in_HSE06_percent": 2}}, "⁷³Ge": {"I": "9/2", "γ/2π_MHz/T": -1.49, "Q_barn": -0.19, "natural_abundance_percent": 7.73, "tests_on_radicals": {"with s-like spin": {"all_electron_a_in_HSE06_MHz": -209, "VASP's_error_percent": {"HSE06": -3, "r²SCAN": -4, "PBEsol": 0}}, "with pure p spin": {"all_electron_a_in_HSE06_MHz": -60.2, "VASP's_error_percent": {"HSE06": -12, "r²SCAN": -18, "PBEsol": 1}}, "VASP's_error_in_b_in_HSE06_percent": -1}}, "²⁹Si": {"I": "1/2", "γ/2π_MHz/T": -8.465, "natural_abundance_percent": 4.6832, "tests_on_radicals": {"with s-like spin": {"all_electron_a_in_HSE06_MHz": -416, "VASP's_error_percent": {"HSE06": 1, "r²SCAN": -5, "PBEsol": 2}}, "with pure p spin": {"all_electron_a_in_HSE06_MHz": -145, "VASP's_error_percent": {"HSE06": 3, "r²SCAN": -15, "PBEsol": 8}}, "VASP's_error_in_b_in_HSE06_percent": -1}}}, "about_the_shells": "No symmetry was imposed on the runs. The approximate point group has those of the crystal's operations that keep the nearby atoms within 0.07 Å (0.2 Å in a flexible network, if its bonds match), and the main spins and their couplings within 15%, in HSE06 or on a mesh if one was run. Spins and tensors are averaged over it, since the supercell and its k-point often have less symmetry than the defect. Where they split like nuclei by more than that, the group found is too low. A shell is the nuclei of one element that lie about as far from the defect's middle and whose principal values match within about 5% of the largest, by symmetry or by chance. Its values are their mean, and its place, neighbours and axis are those of one of them. Only the defect's own atoms, those with the most spin and the most strongly coupled are given, and none that lies nearly as close to the defect's image in the next cell. The values are for one frozen structure, whose spin can be gathered on fewer atoms than ESR finds. A real centre that hops or tunnels between like distortions shows their average, and one on another of the host's sites may differ.", "approximate_point_group": "C1", "shells": [{"nucleus": "¹⁷O", "count": 1, "role": "the defect's own and the one with the most spin in HSE06", "place_Å": "1.51 -0.14 0.89", "neighbours": "1 O at 1.22 Å", "spin_on_each_atom": {"HSE06": 1.176, "DD-PBE0": 1.215, "r²SCAN": 1.137, "PBEsol": 1.087}, "spin_in_its_sphere_in_HSE06": {"s": 0.016, "p": 1.0}, "isotropic_a_MHz": {"HSE06": -38.8, "DD-PBE0": -56.5, "r²SCAN": -60.1}, "core's_part_of_a_in_HSE06_MHz": 91.2, "axial_b_MHz": {"HSE06": 56.0, "DD-PBE0": 58.5, "r²SCAN": 54.4, "PBEsol": 49.9}, "principal_values_in_HSE06_MHz": [-102, -87.3, 73.2], "axis_of_b_in_HSE06": "0.63 0.70 -0.33", "quadrupole_coupling_eQVzz/h_MHz": {"HSE06": -7.95, "DD-PBE0": -7.45, "r²SCAN": -8.59, "PBEsol": -8.83}, "η_in_HSE06": 0.37}, {"nucleus": "⁷³Ge", "count": 1, "role": "the defect's own", "place_Å": "-1.22 0.36 -0.90", "from_the_nearest_atom_with_the_most_spin_Å": 3.3, "neighbours": "4 O at 1.69 to 1.91 Å", "spin_on_each_atom": {"HSE06": 0.0, "DD-PBE0": 0.0, "r²SCAN": 0.0, "PBEsol": 0.0}, "isotropic_a_MHz": {"HSE06": 0.24, "DD-PBE0": 0.2, "r²SCAN": 0.41, "PBEsol": 0.41}, "axial_b_MHz": {"HSE06": -0.07, "DD-PBE0": -0.07, "r²SCAN": -0.07, "PBEsol": -0.06}, "principal_values_in_HSE06_MHz": [0.32, 0.3, 0.1], "axis_of_b_in_HSE06": "0.74 -0.28 0.62", "quadrupole_coupling_eQVzz/h_MHz": {"HSE06": -62.8, "DD-PBE0": -66.0, "r²SCAN": -59.3, "PBEsol": -56.7}, "η_in_HSE06": 0.28}, {"nucleus": "¹⁷O", "count": 1, "place_Å": "0.69 -0.94 1.29", "from_the_nearest_atom_with_the_most_spin_Å": 1.22, "neighbours": "1 O at 1.22 Å and 1 Si at 1.93 Å", "spin_on_each_atom": {"HSE06": 0.72, "DD-PBE0": 0.711, "r²SCAN": 0.71, "PBEsol": 0.698}, "spin_in_its_sphere_in_HSE06": {"s": 0.013, "p": 0.583}, "isotropic_a_MHz": {"HSE06": -41.9, "DD-PBE0": -53.3, "r²SCAN": -54.8, "PBEsol": -23.4}, "core's_part_of_a_in_HSE06_MHz": 54.1, "axial_b_MHz": {"HSE06": 33.9, "DD-PBE0": 34.6, "r²SCAN": 33.4, "PBEsol": 31.3}, "principal_values_in_HSE06_MHz": [-91.7, -59.9, 26.0], "axis_of_b_in_HSE06": "0.57 0.74 -0.35", "quadrupole_coupling_eQVzz/h_MHz": {"HSE06": -9.93, "DD-PBE0": -10.3, "r²SCAN": -9.99, "PBEsol": -9.49}, "η_in_HSE06": 0.23}, {"nucleus": "²⁹Si", "count": 1, "place_Å": "1.24 -2.66 1.98", "from_the_nearest_atom_with_the_most_spin_Å": 2.77, "neighbours": "4 O at 1.55 to 1.93 Å", "spin_on_each_atom": {"HSE06": 0.02, "DD-PBE0": 0.018, "r²SCAN": 0.019, "PBEsol": 0.023}, "spin_in_its_sphere_in_HSE06": {"s": 0.002, "p": 0.008, "d": 0.007}, "isotropic_a_MHz": {"HSE06": -8.16, "DD-PBE0": -7.0, "r²SCAN": -9.18, "PBEsol": -12.1}, "axial_b_MHz": {"HSE06": -2.63, "DD-PBE0": -2.56, "r²SCAN": -2.53, "PBEsol": -2.63}, "principal_values_in_HSE06_MHz": [-13.4, -5.62, -5.43], "axis_of_b_in_HSE06": "-0.18 0.91 -0.37"}, {"nucleus": "¹⁷O", "count": 1, "place_Å": "1.21 -3.43 0.61", "from_the_nearest_atom_with_the_most_spin_Å": 3.32, "neighbours": "2 Si at 1.57 to 1.65 Å", "spin_on_each_atom": {"HSE06": 0.015, "DD-PBE0": 0.011, "r²SCAN": 0.019, "PBEsol": 0.024}, "spin_in_its_sphere_in_HSE06": {"s": 0.001, "p": 0.013}, "isotropic_a_MHz": {"HSE06": -4.06, "DD-PBE0": -3.72, "r²SCAN": -4.85, "PBEsol": -4.35}, "core's_part_of_a_in_HSE06_MHz": 1.02, "axial_b_MHz": {"HSE06": -1.55, "DD-PBE0": -1.3, "r²SCAN": -1.87, "PBEsol": -2.06}, "principal_values_in_HSE06_MHz": [-7.17, -2.63, -2.39], "axis_of_b_in_HSE06": "-0.09 1.00 0.02", "quadrupole_coupling_eQVzz/h_MHz": {"HSE06": -5.03, "DD-PBE0": -5.14, "r²SCAN": -4.76, "PBEsol": -4.72}, "η_in_HSE06": 0.35}, {"nucleus": "¹⁷O", "count": 1, "place_Å": "0.42 0.54 -1.38", "from_the_nearest_atom_with_the_most_spin_Å": 2.61, "neighbours": "1 Si at 1.64 Å and 1 Ge at 1.72 Å", "spin_on_each_atom": {"HSE06": 0.016, "DD-PBE0": 0.011, "r²SCAN": 0.024, "PBEsol": 0.031}, "spin_in_its_sphere_in_HSE06": {"s": 0.001, "p": 0.014}, "isotropic_a_MHz": {"HSE06": -2.93, "DD-PBE0": -2.53, "r²SCAN": -4.07, "PBEsol": -3.51}, "core's_part_of_a_in_HSE06_MHz": 1.15, "axial_b_MHz": {"HSE06": -1.77, "DD-PBE0": -1.41, "r²SCAN": -2.4, "PBEsol": -2.75}, "principal_values_in_HSE06_MHz": [-6.48, -1.19, -1.13], "axis_of_b_in_HSE06": "0.44 -0.19 0.88", "quadrupole_coupling_eQVzz/h_MHz": {"HSE06": -6.5, "DD-PBE0": -6.58, "r²SCAN": -6.25, "PBEsol": -6.18}, "η_in_HSE06": 0.45}, {"nucleus": "¹⁷O", "count": 1, "place_Å": "2.59 1.52 2.89", "from_the_nearest_atom_with_the_most_spin_Å": 2.81, "neighbours": "2 Si at 1.61 to 1.62 Å", "spin_on_each_atom": {"HSE06": 0.011, "DD-PBE0": 0.007, "r²SCAN": 0.016, "PBEsol": 0.021}, "spin_in_its_sphere_in_HSE06": {"p": 0.009}, "isotropic_a_MHz": {"HSE06": -1.06, "DD-PBE0": -1.04, "r²SCAN": -1.68, "PBEsol": -1.01}, "core's_part_of_a_in_HSE06_MHz": 0.78, "axial_b_MHz": {"HSE06": -1.25, "DD-PBE0": -1.01, "r²SCAN": -1.72, "PBEsol": -1.98}, "principal_values_in_HSE06_MHz": [-3.57, 0.23, 0.15], "axis_of_b_in_HSE06": "0.40 0.63 0.66", "quadrupole_coupling_eQVzz/h_MHz": {"HSE06": -5.38, "DD-PBE0": -5.48, "r²SCAN": -5.1, "PBEsol": -5.05}, "η_in_HSE06": 0.16}, {"nucleus": "¹⁷O", "count": 1, "place_Å": "3.73 -1.31 -0.62", "from_the_nearest_atom_with_the_most_spin_Å": 2.93, "neighbours": "2 Si at 1.62 Å", "spin_on_each_atom": {"HSE06": 0.006, "DD-PBE0": 0.004, "r²SCAN": 0.01, "PBEsol": 0.013}, "spin_in_its_sphere_in_HSE06": {"p": 0.005}, "isotropic_a_MHz": {"HSE06": -1.52, "DD-PBE0": -1.34, "r²SCAN": -2.19, "PBEsol": -1.77}, "core's_part_of_a_in_HSE06_MHz": 0.43, "axial_b_MHz": {"HSE06": -0.82, "DD-PBE0": -0.69, "r²SCAN": -1.1, "PBEsol": -1.2}, "principal_values_in_HSE06_MHz": [-3.17, -0.73, -0.68], "axis_of_b_in_HSE06": "0.85 -0.24 -0.47", "quadrupole_coupling_eQVzz/h_MHz": {"HSE06": -5.31, "DD-PBE0": -5.41, "r²SCAN": -5.04, "PBEsol": -5.01}, "η_in_HSE06": 0.33}], "zero_field_splitting": {"about": "It's for H = D(Sz² − S(S+1)/3) + E(Sx² − Sy²), and has only the electrons' magnetic dipole interaction, in one spin-polarised determinant. That leaves out spin–orbit coupling, which matters beside heavier atoms, or where two spins share one atom or a diatomic. It isn't corrected for spin contamination, which can change it by tens of per cent. A D or an E under about 150 MHz can be wholly the supercell's, and where E is near D/3, D's sign means little. Unless symmetry makes it zero, a small E beside a large D is rough, and is given only as a bound. It missed its check against 8 measured centres in diamond, SiC and h-BN: HSE06's median error in D's size was 42%, with 6 too large, and PBEsol's was 23%.", "D_MHz": {"HSE06": 59784, "DD-PBE0": 64685, "r²SCAN": 57601, "PBEsol": 48163}, "size_of_E_MHz": {"HSE06": "under 610", "DD-PBE0": "under 750", "r²SCAN": "under 520", "PBEsol": "under 410"}, "axis_in_HSE06": "0.61 0.72 -0.33"}, "agreement_between_methods": {"about": "Each is against HSE06. The overlap is 1 − Σ|s − s′|/Σ(|s| + |s′|) over all atoms, and is 1 where their spins are the same. The counts and the mean are over the shells above that have a principal value of 5 MHz or more in HSE06, and the mean is of the changes' sizes, in the principal value whose axis lies nearest to that of HSE06's largest.", "DD-PBE0": {"overlap_of_the_atoms'_spins": 0.98, "shells_with_the_same_sign_of_a": "5 of 5", "same_strongest_shell": true, "mean_change_in_the_largest_principal_value_percent": 15}, "r²SCAN": {"overlap_of_the_atoms'_spins": 0.98, "shells_with_the_same_sign_of_a": "5 of 5", "same_strongest_shell": true, "mean_change_in_the_largest_principal_value_percent": 19}, "PBEsol": {"overlap_of_the_atoms'_spins": 0.94, "shells_with_the_same_sign_of_a": "5 of 5", "same_strongest_shell": true, "mean_change_in_the_largest_principal_value_percent": 29}}, "host_crystal": {"space_group": "P3_221", "primitive_cell_Å": ["4.9192 0.0000 0.0000", "-2.4596 4.2602 0.0000", "0.0000 0.0000 5.4160"], "supercell_matrix": [[-2, 1, 0], [-2, -3, 0], [2, 1, 2]], "nearest_image_Å": 13}, "run_times": ["a rough start in PBEsol or PBEsol+U, an HSE06 relaxation, and the couplings in HSE06 and then in the three other methods, in VASP (145 atoms): 10,491 s on 16 vCPUs (AMD EPYC)."]}